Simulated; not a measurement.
{"subject": "A step of wet etching: the Si–Cl bond of Si(SiH₃)₃–Cl, attacked in water by F⁻, with 3 further water molecules", "context": "The cluster is a free molecule that stands for one site of silicon after a halogen's etch, with no lattice to hold it. The etchant is met in ammonium fluoride and buffered HF. Clusters and etchants are crossed systematically, so this needn't be a workable etch, and one step's rate isn't a film's etch rate.", "cluster_smiles": "[SiH3][Si:1]([SiH3])([SiH3])[Cl:2]", "etchant_smiles": "[F-:3]", "numbered_atoms": "1 is the centre, 2 leaves it, and 3 or an atom like it attacks. Protons on N, O, S and halogens are free to move, so the names are of the starting forms.", "total_charge": -1, "method": {"search": "A learned potential (OrbMol-v2), with a correction for the solvent that we fitted to DFT, searched at random for the complexes, intermediates and saddles, with protons passing directly or by way of the other molecules. It kept only paths on which the named etchant breaks the named bond, though a water may bind the centre too, and which leave the cluster's other bonds whole. So an attack by another of the molecules, on another bond or on a capping group may be faster. Most of that search ran on a quicker network that we taught to copy the potential, which then refined the lowest. All structures are closed shells, so no path by way of radicals, or of the solid's own electrons and holes, was searched.", "structures_and_vibrations": "B3LYP-D4 in PySCF, in a C-PCM continuum of water with SMD's radii (but at least 2 Å for metals), then converged the lowest candidates, followed each saddle downhill to both its ends by relaxations in short steps, and gave the vibrations, by differences of its forces. Its basis is def2-SVP on H to F, and def2-TZVP on heavier atoms without the main groups' f functions, with diffuse functions on N, chalcogens and halogens. Every structure, vibration and energy here is from DFT or beyond. ", "energies": "Final energies are single points by PySCF, in the def2-TZVPD basis with density fitting, in SMD's continuum of water at 25 °C, with SMD18's radii for Br and I and at least 2 Å for each metal. Elements past Kr have def2's scalar-relativistic core potentials, and there is no other relativity, no spin–orbit coupling and no counterpoise correction. The second continuum is C-PCM, with 1.2 times the van der Waals radii (1.32 Å for H, and at least 2.4 Å for metals) and no surface tensions. The values in a vacuum are on the same structures. There most ions with two or more negative charges don't bind their last electrons, which only the basis holds in. CCSD(T) is a composite estimate of its basis limit in a vacuum, with ωB97M-V's solvation energy added: Hartree–Fock in quadruple zeta, MP2's correlation extrapolated from triple and quadruple zeta (both by PySCF), and Psi4's DLPNO-CCSD(T) less its local MP2 in triple zeta, with its normal cut-offs, but for a tight one on pairs and looser ones on triples. The bases are jun-cc-pV(n+d)Z for H, B to F and Al to Cl, cc-pwCVnZ for the d block, and aug-cc-pwCVnZ less its highest diffuse shell for the heavier p block, with core potentials from Cu on. The d block's outer cores and the heavier p block's d shells are correlated, and other cores are frozen. On 14 small reactions of ours, the local approximation was 0.014 eV (0.6% of their mean size) from canonical CCSD(T) on average, and at most 0.04 eV (3%), and bound every complex a little too weakly.", "charges_and_bond_orders": "Charges, Wiberg's bond orders (both in intrinsic atomic orbitals) and frontier levels are ωB97M-V's in SMD. Atoms are numbered by their lines in that point's own structure, and angles are in degrees.", "free_energies": "A free energy adds to each method's energy the zero-point and thermal terms of a rigid rotor and harmonic oscillator, with Grimme's free-rotor entropy for soft modes, at 1 mol/L. Each state is the lowest arrangement that was found for it, with no symmetry number or entropy of conformers, so values are for one bond. Changes of conformer and of hydrogen bonds, the moves of protons away from an intermediate's centre or within the reactants' and products' complexes, and a metal's uptake of water are all taken to be fast.", "barriers_and_rates": "The barrier is the largest rise in free energy along the path, from the separate reactants, their complex, or any intermediate that is reached before that rise's top. B3LYP-D4, with estimated thermal terms, judges which minima off the path are so reached. But where such a minimum seemed deep enough to raise the barrier, and its way in lay within about 30 kJ/mol of that top, ωB97M-V at 25 °C settles it for all methods. Every method's barrier is along the path that is lowest by ωB97M-V, which needn't be its own lowest. Rates are Eyring's, with no tunnelling or recrossing. The continuum is that of pure water at 25 °C at every temperature, which is a rough stand-in for a hot or concentrated bath, and its own entropy is counted in the energy. Bringing molecules together costs a gas's entropy here, so a barrier from the separate reactants probably grows too fast with temperature, by roughly 15 kJ/mol in 100 K, and these rates give no reliable activation energy."}, "known_errors": "These calculations missed their check against measurements, in every method. On 31 measured rates of molecules in water, ωB97M-V's barriers are 13 kJ/mol (17%) off on average, which is over a hundredfold in rate. It orders 49 of 53 clearly different pairs of molecules' rates rightly, but its differences are about as far off as the measured ones are large. Against 19 etch rates of Si, Ge and their compounds, each taken as one site's barrier, it's 27 kJ/mol (30%) off, and orders only 16 of 21 clear pairs rightly, so it doesn't predict selectivities. Its 22 activation energies are 30 kJ/mol (51%) too low on average. No molecule tested an oxidation, fluoride's attack on Si, or any bond of Si or Ge but Si–O, and nothing tested HfO₂, ZrO₂, a low-k film or any III–V compound but AlN. In our own tests, three new searches in place of the one, with an earlier and less thorough way of following them up, moved 102 barriers by 4 kJ/mol (6%) on average, 13 of them by over 10, and by at most 26. Converging and vibrating the structures again in a triple-zeta basis on every atom moved 21 smaller cases' barriers by 1.2 kJ/mol (1.4%) on average, and by at most 4. The forces leave out the grid's response. Adding it, on a finer grid, moved 34 structures' free energies by 0.3 kJ/mol on average (0.4% of a typical barrier), and by at most 3.", "separate_reactants": {"about": "The zero of every level is the cluster alone at 1 mol/L, and the etchant together with its waters at 1 mol/L, each in the continuum.", "cluster": {"centre": "Si2", "centre's_charge": 0.22, "centre's_neighbours": [{"atoms": "Si2–Cl5", "group": "Cl, which leaves", "length_ang": 2.128, "bond_order": 0.82, "charge": -0.38, "hydrogen_bonds_accepted": 0}, {"atoms": "Si2–Si1", "group": "SiH₃", "length_ang": 2.348, "bond_order": 0.97, "charge": 0.42, "angle_from_the_leaving_atom": 107}, {"atoms": "Si2–Si3", "group": "SiH₃", "length_ang": 2.348, "bond_order": 0.97, "charge": 0.41, "angle_from_the_leaving_atom": 106}, {"atoms": "Si2–Si4", "group": "SiH₃", "length_ang": 2.348, "bond_order": 0.97, "charge": 0.42, "angle_from_the_leaving_atom": 107}], "highest_filled_eV": -9.617, "lowest_empty_eV": 0.582}, "etchant_with_its_waters": {"molecules": "F⁻ + 3 H₂O", "highest_filled_eV": -11.043, "imaginary_modes_counted_as_real_per_cm": ["44i"]}}, "mechanism": "associative: the centre takes a new group, and the bond breaks afterwards", "lowest_path_found": [{"point": "the reactants' complex", "molecules": "Si₄H₉Cl + F⁻ + 3 H₂O", "free_energy_at_25_C_kJ_per_mol": {"ωB97M-V": 29.4, "PBE0-D3(BJ)": 35.8, "r²SCAN-D4": 32.7, "LC-ωPBE-D3(BJ)": 34.6, "CCSD(T)": 37.7, "ωB97M-V in C-PCM": 30.2}, "energy_without_thermal_terms_by_ωB97M-V_kJ_per_mol": -34.7, "centre": "Si2", "centre's_charge": 0.24, "centre's_neighbours": [{"atoms": "Si2–Cl5", "group": "Cl, which leaves", "length_ang": 2.185, "bond_order": 0.72, "charge": -0.44, "hydrogen_bonds_accepted": 0}, {"atoms": "Si2–Si1", "group": "SiH₃", "length_ang": 2.346, "bond_order": 0.97, "charge": 0.43, "angle_from_the_leaving_atom": 104}, {"atoms": "Si2–Si3", "group": "SiH₃", "length_ang": 2.342, "bond_order": 0.97, "charge": 0.43, "angle_from_the_leaving_atom": 103}, {"atoms": "Si2–Si4", "group": "SiH₃", "length_ang": 2.344, "bond_order": 0.98, "charge": 0.42, "angle_from_the_leaving_atom": 99}]}, {"point": "held point 1", "what": "No lower saddle was found for this part, in which Si2–F6 forms. In its place this is the structure relaxed with Si2–F6 held apart, from which DFT falls to the bonded side when it's let go.", "force_left_on_that_bond_eV_per_ang": 0.04, "free_energy_at_25_C_kJ_per_mol": {"ωB97M-V": 29.0, "PBE0-D3(BJ)": 34.9, "r²SCAN-D4": 29.5, "LC-ωPBE-D3(BJ)": 33.5, "CCSD(T)": 33.5, "ωB97M-V in C-PCM": 34.8}, "energy_without_thermal_terms_by_ωB97M-V_kJ_per_mol": -31.0, "note": "By ωB97M-V, with the thermal terms, it lies under a neighbouring minimum, and so is no barrier from that side.", "centre": "Si2", "centre's_charge": 0.23, "centre's_neighbours": [{"atoms": "Si2–Cl5", "group": "Cl, which leaves", "length_ang": 2.142, "bond_order": 0.8, "charge": -0.39, "hydrogen_bonds_accepted": 0}, {"atoms": "Si2–Si1", "group": "SiH₃", "length_ang": 2.343, "bond_order": 0.97, "charge": 0.43, "angle_from_the_leaving_atom": 105}, {"atoms": "Si2–Si3", "group": "SiH₃", "length_ang": 2.343, "bond_order": 0.97, "charge": 0.42, "angle_from_the_leaving_atom": 105}, {"atoms": "Si2–Si4", "group": "SiH₃", "length_ang": 2.349, "bond_order": 0.97, "charge": 0.41, "angle_from_the_leaving_atom": 104}, {"atoms": "Si2–F6", "group": "F", "length_ang": 3.279, "bond_order": 0, "charge": -0.67, "hydrogen_bonds_accepted": 3, "angle_from_the_leaving_atom": 143}]}, {"point": "intermediate 1", "what": "an adduct", "molecules": "Si₄H₉ClF⁻ + 3 H₂O", "free_energy_at_25_C_kJ_per_mol": {"ωB97M-V": -23.9, "PBE0-D3(BJ)": -12.2, "r²SCAN-D4": -14.7, "LC-ωPBE-D3(BJ)": -10.0, "CCSD(T)": -16.0, "ωB97M-V in C-PCM": -32.4}, "energy_without_thermal_terms_by_ωB97M-V_kJ_per_mol": -93.3, "centre": "Si2", "centre's_charge": 0.47, "centre's_neighbours": [{"atoms": "Si2–Cl5", "group": "Cl, which leaves", "length_ang": 2.722, "bond_order": 0.24, "charge": -0.71, "hydrogen_bonds_accepted": 0}, {"atoms": "Si2–Si1", "group": "SiH₃", "length_ang": 2.339, "bond_order": 0.97, "charge": 0.39, "angle_from_the_leaving_atom": 79}, {"atoms": "Si2–Si3", "group": "SiH₃", "length_ang": 2.339, "bond_order": 0.97, "charge": 0.4, "angle_from_the_leaving_atom": 79}, {"atoms": "Si2–Si4", "group": "SiH₃", "length_ang": 2.34, "bond_order": 0.97, "charge": 0.39, "angle_from_the_leaving_atom": 79}, {"atoms": "Si2–F6", "group": "F", "length_ang": 1.725, "bond_order": 0.46, "charge": -0.62, "hydrogen_bonds_accepted": 1, "angle_from_the_leaving_atom": 180}]}, {"point": "held point 2", "what": "No clearly lower saddle was found for this part, in which Si2–Cl5 breaks. So B3LYP-D4 held that bond at a series of lengths, and relaxed each structure from its neighbour, starting from an arrangement that the learned potential had searched for. All of that scan lies under a minimum with the bond whole, in another arrangement, so this is that minimum, with the bond held. Any barrier between the two arrangements isn't counted.", "scan's_lengths_ang": [2.73, 2.88], "scan's_B3LYP-D4_energies_above_a_minimum_with_the_bond_whole_kJ_per_mol": [-8.4, -11.0], "free_energy_at_25_C_kJ_per_mol": {"ωB97M-V": -23.5, "PBE0-D3(BJ)": -11.7, "r²SCAN-D4": -14.2, "LC-ωPBE-D3(BJ)": -9.6, "CCSD(T)": -15.5, "ωB97M-V in C-PCM": -31.9}, "energy_without_thermal_terms_by_ωB97M-V_kJ_per_mol": -93.3, "centre": "Si2", "centre's_charge": 0.47, "centre's_neighbours": [{"atoms": "Si2–Cl5", "group": "Cl, which leaves", "length_ang": 2.722, "bond_order": 0.24, "charge": -0.71, "hydrogen_bonds_accepted": 0}, {"atoms": "Si2–Si1", "group": "SiH₃", "length_ang": 2.339, "bond_order": 0.97, "charge": 0.39, "angle_from_the_leaving_atom": 79}, {"atoms": "Si2–Si3", "group": "SiH₃", "length_ang": 2.339, "bond_order": 0.97, "charge": 0.4, "angle_from_the_leaving_atom": 79}, {"atoms": "Si2–Si4", "group": "SiH₃", "length_ang": 2.34, "bond_order": 0.97, "charge": 0.39, "angle_from_the_leaving_atom": 79}, {"atoms": "Si2–F6", "group": "F", "length_ang": 1.725, "bond_order": 0.46, "charge": -0.62, "hydrogen_bonds_accepted": 1, "angle_from_the_leaving_atom": 180}]}, {"point": "the products' complex", "molecules": "Si₄H₉F + Cl⁻ + 3 H₂O", "free_energy_at_25_C_kJ_per_mol": {"ωB97M-V": -35.7, "PBE0-D3(BJ)": -24.1, "r²SCAN-D4": -28.5, "LC-ωPBE-D3(BJ)": -22.4, "CCSD(T)": -29.2, "ωB97M-V in C-PCM": -41.6}, "energy_without_thermal_terms_by_ωB97M-V_kJ_per_mol": -105.6, "centre": "Si2", "centre's_charge": 0.52, "centre's_neighbours": [{"atoms": "Si2–Cl5", "group": "Cl, which leaves", "length_ang": 2.978, "bond_order": 0.14, "charge": -0.67, "hydrogen_bonds_accepted": 2}, {"atoms": "Si2–Si1", "group": "SiH₃", "length_ang": 2.348, "bond_order": 0.97, "charge": 0.38}, {"atoms": "Si2–Si3", "group": "SiH₃", "length_ang": 2.348, "bond_order": 0.97, "charge": 0.39}, {"atoms": "Si2–Si4", "group": "SiH₃", "length_ang": 2.348, "bond_order": 0.97, "charge": 0.39}, {"atoms": "Si2–F6", "group": "F", "length_ang": 1.682, "bond_order": 0.53, "charge": -0.62, "hydrogen_bonds_accepted": 0}], "imaginary_modes_counted_as_real_per_cm": ["16i"]}], "barrier": {"at_25_C_kJ_per_mol": {"ωB97M-V": 29.4, "PBE0-D3(BJ)": 35.8, "r²SCAN-D4": 32.7, "LC-ωPBE-D3(BJ)": 34.6, "CCSD(T)": 37.7, "ωB97M-V in C-PCM": 34.8}, "range_over_the_methods_kJ_per_mol": 8.3, "that_range_as_percent_of_ωB97M-V's_barrier": 28, "by_ωB97M-V_it_runs": "from the separate reactants to the reactants' complex", "its_parts_by_ωB97M-V_kJ_per_mol": {"energy_in_a_vacuum": -83.7, "the_continuum": 49.0, "zero_point_energy": 9.5, "thermal_enthalpy": 0.7, "minus_T_times_entropy": 54.0}, "the_same_rise_by_the_structures'_B3LYP-D4_kJ_per_mol": 39.6}, "rates": [{"celsius": 25, "barrier_by_ωB97M-V_kJ_per_mol": 29.4, "log10_of_the_rate_per_second_with_1_mol_per_L_of_etchant": {"ωB97M-V": 7.6, "PBE0-D3(BJ)": 6.5, "r²SCAN-D4": 7.1, "LC-ωPBE-D3(BJ)": 6.7, "CCSD(T)": 6.2, "ωB97M-V in C-PCM": 6.7}}, {"celsius": 80, "barrier_by_ωB97M-V_kJ_per_mol": 39.3, "log10_of_the_rate_per_second_with_1_mol_per_L_of_etchant": {"ωB97M-V": 7.1, "PBE0-D3(BJ)": 6.1, "r²SCAN-D4": 6.6, "LC-ωPBE-D3(BJ)": 6.3, "CCSD(T)": 5.8, "ωB97M-V in C-PCM": 6.3}}], "net_reaction": {"about": "That bond's reaction with the neutral reagent, between separate molecules in the continuum with no explicit water, each at 1 mol/L but for water, which is pure. Against eight measured equilibria, ωB97M-V's net reactions are 28 kJ/mol (109%) too favourable for the four in which HF replaces a borate's OH, and 6 (47%) off on average for the rest. Against the NBS tables (Wagman et al., J. Phys. Chem. Ref. Data 11, Suppl. 2, 1982), ωB97M-V in SMD hydrates a lone HF 14 kJ/mol (43%) too weakly, and a water 4 kJ/mol (16%) too strongly, which by itself makes the side with HF too high.", "smiles": "F + [SiH3][Si]([SiH3])([SiH3])Cl >> Cl + F[Si]([SiH3])([SiH3])[SiH3]", "free_energy_at_25_C_kJ_per_mol": {"ωB97M-V": -9.4, "PBE0-D3(BJ)": -1.6, "r²SCAN-D4": -11.5, "LC-ωPBE-D3(BJ)": -6.6, "CCSD(T)": -6.7, "ωB97M-V in C-PCM": -12.8}, "energy_without_thermal_terms_by_ωB97M-V_kJ_per_mol": -3.2}, "other_saddles_or_held_points": {"about": "These are the structures' own B3LYP-D4 energies, with no thermal terms, above the reactants' complex. None is on the paths above.", "list": [{"between": ["the reactants' complex", "a side reaction's product"], "is_a_saddle": false, "energy_kJ_per_mol": 5.0, "changing_bonds_ang": ["Si–O 3.37"]}, {"between": ["intermediate 1", "a side reaction's product"], "is_a_saddle": true, "energy_kJ_per_mol": 7.0, "changing_bonds_ang": ["Si–F 3.12", "Si–O 3.29"]}]}, "starts_in_the_search": 10064, "doubts": ["Some of these results are doubtful; see the notes after them."], "series": ["Si–Cl, with H or SiH₃ on the centre, in which what changes is the number of SiH₃ groups on the centre", "Si(SiH₃)₃–Cl with each etchant"], "structures_ang": {"the separate cluster": ["Si 0.657 1.879 1.065", "Si -0.379 0.236 -0.254", "Si 1.070 -0.647 -1.876", "Si -1.388 -1.443 1.040", "Cl -1.948 1.209 -1.313", "H -0.328 2.460 2.014", "H 1.196 2.957 0.197", "H 1.770 1.257 1.828", "H 1.616 0.451 -2.715", "H 2.188 -1.349 -1.195", "H 0.336 -1.608 -2.739", "H -2.103 -2.399 0.157", "H -0.334 -2.166 1.799", "H -2.352 -0.836 1.992"], "the reactants' complex": ["Si -2.893 1.173 -0.796", "Si -1.428 0.527 0.919", "Si -1.325 -1.770 1.366", "Si 0.583 1.729 0.971", "Cl -2.350 1.355 2.718", "F 2.005 -1.327 -1.322", "O 3.254 0.656 -2.453", "O -0.412 -0.523 -1.292", "O 2.959 -1.365 1.095", "H -4.084 1.859 -0.228", "H -3.359 -0.009 -1.568", "H -2.214 2.113 -1.725", "H -2.118 -2.528 0.364", "H -1.881 -2.062 2.715", "H 0.078 -2.254 1.331", "H 1.452 1.496 -0.206", "H 0.239 3.176 1.029", "H 1.331 1.385 2.209", "H 2.775 -0.103 -2.017", "H 3.001 1.430 -1.930", "H 0.539 -0.855 -1.296", "H -0.926 -1.215 -1.732", "H 2.201 -1.529 1.674", "H 2.573 -1.359 0.175"], "held point 1": ["Si 1.856 1.278 0.119", "Si 1.533 -1.000 -0.322", "Si -0.333 -1.623 -1.593", "Si 1.721 -2.301 1.625", "Cl 3.224 -1.577 -1.504", "F -1.075 0.987 -0.291", "O -1.297 3.530 0.255", "O -3.165 0.996 -1.844", "O -1.793 0.040 2.014", "H 1.518 2.126 -1.048", "H 3.314 1.442 0.386", "H 1.131 1.719 1.333", "H -1.541 -1.799 -0.755", "H -0.005 -2.947 -2.196", "H -0.587 -0.675 -2.705", "H 0.570 -2.032 2.528", "H 1.727 -3.745 1.272", "H 2.981 -1.974 2.341", "H -1.181 2.560 0.062", "H -0.664 3.717 0.962", "H -2.874 0.653 -2.701", "H -2.350 0.968 -1.271", "H -1.491 0.372 1.122", "H -1.217 -0.712 2.209"], "intermediate 1": ["Si -0.425 0.795 1.874", "Si 0.132 1.259 -0.350", "Si 0.271 3.516 -0.946", "Si 1.675 -0.186 -1.353", "Cl 2.424 1.989 0.923", "F -1.323 0.808 -1.160", "O -1.656 -2.769 1.051", "O -1.994 -1.842 -1.519", "O 1.031 -3.182 1.541", "H -1.806 0.228 1.965", "H 0.491 -0.204 2.478", "H -0.410 2.027 2.706", "H 1.510 3.805 -1.715", "H -0.881 3.901 -1.817", "H 0.229 4.402 0.245", "H 2.735 0.560 -2.078", "H 1.002 -1.072 -2.352", "H 2.318 -1.077 -0.352", "H -2.028 -2.078 1.621", "H -1.786 -2.432 0.130", "H -1.794 -0.886 -1.457", "H -1.290 -2.200 -2.083", "H 0.079 -2.989 1.362", "H 1.496 -2.372 1.285"], "held point 2": ["Si -0.425 0.795 1.874", "Si 0.132 1.259 -0.350", "Si 0.271 3.516 -0.946", "Si 1.675 -0.186 -1.353", "Cl 2.424 1.989 0.923", "F -1.323 0.808 -1.160", "O -1.656 -2.769 1.051", "O -1.994 -1.842 -1.519", "O 1.031 -3.182 1.541", "H -1.806 0.228 1.965", "H 0.491 -0.204 2.478", "H -0.410 2.027 2.706", "H 1.510 3.805 -1.715", "H -0.881 3.901 -1.817", "H 0.229 4.402 0.245", "H 2.735 0.560 -2.078", "H 1.002 -1.072 -2.352", "H 2.318 -1.077 -0.352", "H -2.028 -2.078 1.621", "H -1.786 -2.432 0.130", "H -1.794 -0.886 -1.457", "H -1.290 -2.200 -2.083", "H 0.079 -2.989 1.362", "H 1.496 -2.372 1.285"], "the products' complex": ["Si -1.344 0.292 -1.325", "Si 0.053 1.996 -0.512", "Si -0.116 2.404 1.794", "Si 2.248 1.926 -1.344", "Cl 1.230 -0.438 0.737", "F -0.593 3.388 -1.202", "O -1.205 -1.722 2.283", "O -1.298 -3.890 0.458", "O 0.933 -3.014 -1.066", "H -0.595 -0.696 -2.143", "H -2.051 -0.421 -0.232", "H -2.385 0.899 -2.207", "H -0.982 1.409 2.476", "H -0.735 3.746 2.005", "H 1.214 2.423 2.455", "H 2.464 3.088 -2.256", "H 3.258 2.026 -0.259", "H 2.504 0.694 -2.133", "H -0.457 -1.260 1.840", "H -1.969 -1.149 2.115", "H -0.542 -3.642 -0.117", "H -1.330 -3.166 1.121", "H 1.073 -2.185 -0.554", "H 0.623 -2.707 -1.932"]}, "notes_on_the_results": {"doubts": ["The highest point of the climb is the reactants' complex, and no saddle, so the barrier is only a rough one."]}, "run_times": ["search by a learned potential (OrbMol-v2) plus a model of solvation (24 atoms): 1,001 s on 32 vCPUs (AMD EPYC).", "convergence of saddles, with the descents to their ends, by B3LYP-D4 in C-PCM water, in PySCF, 4 runs (24 atoms): 589 to 880 s each on 8 vCPUs (AMD EPYC).", "relaxation of the lowest candidates by B3LYP-D4 in C-PCM water, in PySCF, 3 runs (24 atoms): 428 to 518 s each on 8 vCPUs (AMD EPYC).", "vibrations by B3LYP-D4 in C-PCM water, in PySCF, 7 runs (14 to 24 atoms): 146 to 872 s each on 16 vCPUs (AMD EPYC).", "def2-TZVPD single points in PySCF, in four functionals in SMD water, and in ωB97M-V also in C-PCM and a vacuum, 10 runs (2 to 24 atoms): 9 to 714 s each on 4 vCPUs (AMD EPYC, Intel Xeon).", "search by a learned potential (OrbMol-v2) plus a model of solvation, 5 runs (10 to 24 atoms): 19 to 696 s each on 16 vCPUs (AMD EPYC, Intel Xeon).", "relaxed scan of a bond by B3LYP-D4 in C-PCM water, in PySCF (24 atoms): 101 s on 8 vCPUs (AMD EPYC).", "relaxation of the lowest candidates by B3LYP-D4 in C-PCM water, in PySCF, 5 runs (2 to 14 atoms): 12 to 149 s each on 4 vCPUs (AMD EPYC, Intel Xeon).", "vibrations by B3LYP-D4 in C-PCM water, in PySCF, 3 runs (2 to 10 atoms): 7 to 75 s each on 4 vCPUs (AMD EPYC, Intel Xeon).", "search by a learned potential (OrbMol-v2) plus a model of solvation, 2 runs (2 atoms): 9 to 11 s each on 4 vCPUs (AMD EPYC)."]}